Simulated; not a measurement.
{"formula": "ScCu6Al", "space_group": "Pm-3", "property": "plasma frequency and Fermi velocity", "method": {"name": "r²SCAN", "program": "The DFT code and BoltzTraP2 26.3.1", "known_error": "In our tests on 28 metals, its plasma frequencies missed the measured ones by 13% in the median and were mostly too high, most of all in the magnets Fe and FeSn, at 1.7 and 2.6 times the measured."}, "notes": ["BoltzTraP2 interpolated the bands from 121 irreducible k-points. The sums over the Fermi surface are at 300 K, without spin–orbit coupling. The plasma frequency is Drude's, unscreened. All electrons are taken to have one mean free path λ, which isn't calculated. Correlations that make electrons heavier are left out."], "structure": {"cell": {"a": 4.71}, "sites": [["Sc", "1a", 0, 0, 0], ["Cu", "6f", 0.2548, 0, 0.5], ["Al", "1b", 0.5, 0.5, 0.5]], "relaxed_in": "r²SCAN", "starting_structure": "a calculated one from the Alexandria database"}, "values": {"plasma_frequency_eV": 4.12, "rms_fermi_velocity_1e5_m_per_s": 6.36, "resistivity_times_mean_free_path_1e-16_ohm_m2": 20.3}, "ground_state": {"method": "r²SCAN", "program": "dft", "energy_above_hull_meV_per_atom": 106, "magnetic_order": "none"}, "notes_on_the_results": {"notes": ["On their own k-mesh, these sums have 0.21 states per eV and atom at the Fermi level."]}, "run_times": {"this_property": ["r²SCAN single point with band energies, 2 runs (8 atoms, 432 k-points): 11 s (bands at 48 k-points) and 17 s (bands at 121 k-points) on 4 vCPUs (Intel Xeon).", "r²SCAN single point with band energies (8 atoms, 432 k-points, bands at 320 k-points): 10 s on 16 vCPUs (Intel Xeon).", "BoltzTraP2, band interpolation and Boltzmann transport, 2 runs (8 atoms, 4 bands): 8 s (48 irreducible k-points) and 9 s (121 irreducible k-points) on 4 vCPUs (AMD EPYC).", "Together these used 5.7 vCPU-minutes."]}}